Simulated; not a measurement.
{"formula": "SnS2", "space_group": "R-3m", "property": "lattice thermal conductivity", "of": {"temperature_K": 600}, "method": {"name": "the phonons' Boltzmann equation with three-phonon, four-phonon and isotope scattering, and wave-like tunnelling between branches, on forces from r²SCAN+rVV10", "program": "The DFT code, phono3py 4.13 and FourPhonon 1.3, with our own scripts for the force constants", "known_error": "In our test of r²SCAN+rVV10 near 300 K on 14 crystals of layers or chains, and none of molecules, it was typically a factor of 1.4 from the measured value, and mostly too high."}, "notes": ["The conductivity is a mean over directions, for the perfect lattice as it is at 0 K, whether or not that survives to this temperature.", "The force constants were fitted to the forces in 124 randomly displaced supercells, with Born charges found by perturbation theory with r²SCAN.", "Across weak bonds the value is the least sure: in three layered crystals, other random supercells moved it by 11 to 24%, and the ratio of the best direction to the worst by up to 37%.", "The strongest bonds set the cubic forces' share, which says little of a loosely held atom.", "The carriers' medians are weighted by the heat that each mode carries, and that of the free path needn't be the product of the other two. These medians follow whichever modes still carry the heat, so more scattering can raise them.", "The carriers' speed along a direction is only its part that way, and the figures that name no direction are of the mean.", "Branches are counted from the lowest at each wavevector.", "The phonons' mesh has 2,025 wavevectors, and a listed mode's share of the heat is that of all its equivalent wavevectors together. The modes nearest Γ also stand for the longer waves that the mesh misses, so their shares, and those of the lowest frequencies, depend on the mesh.", "Tunnelling between branches is in the conductivity, and is left out of the shares of the heat and of the medians.", "An element's sites are numbered in the order in which the structure lists them.", "Wavevectors q are in the reciprocal axes of the conventional cell.", "The values leave out spin–orbit coupling.", "The remaining notes are on the crystal's structure and ground state.", "A crystal with this formula and space group has been made, but this one began from another, predicted structure, and needn't have the same arrangement of atoms.", "The gap in r²SCAN+rVV10 is typically 20 to 30% too narrow, by our tests."], "caution": "Some of these results are doubtful; see the notes after them.", "values": {"conductivity_W_per_m_K": 4.9, "conductivity_by_axis_W_per_m_K": {"a": 6.9, "b": 6.9, "c": 0.91}, "isotopically_pure_conductivity_W_per_m_K": 5.0, "conductivity_in_100_nm_grains_W_per_m_K": 3.7, "conductivity_by_axis_within_one_100_nm_grain_W_per_m_K": {"a": 5.3, "b": 5.3, "c": 0.61}, "frequency_below_which_heat_is_carried_in_100_nm_grains_cm-1": {"50%": 76, "90%": 157}, "percent_of_heat_by_the_lowest_three_branches_in_100_nm_grains": 34, "lattice_thermal_diffusivity_mm2_per_s": 2.8, "isochoric_heat_capacity_MJ_per_m3_K": 1.74, "heat_carriers": {"median_free_path_nm": 23, "median_speed_km_per_s": 3.0, "median_lifetime_ps": 7.0, "percent_of_heat_capacity_that_carries_half_the_heat": 2.5}, "heat_carriers_along_the_best_direction": {"median_speed_km_per_s": 2.7, "median_lifetime_ps": 6.8, "percent_of_heat_capacity_that_carries_half_the_heat": 1.5}, "heat_carriers_along_the_worst_direction": {"median_speed_km_per_s": 1.4, "median_lifetime_ps": 24, "percent_of_heat_capacity_that_carries_half_the_heat": 0.15}, "frequency_below_which_heat_is_carried_cm-1": {"50%": 66, "90%": 143}, "percent_of_heat_by_frequency_cm-1": {"0 to 25": 9, "25 to 50": 31, "50 to 75": 16, "75 to 100": 20, "100 to 125": 10, "125 to 150": 5, "150 to 175": 2, "175 to 200": 0, "200 to 225": 2, "over 225": 4}, "percent_of_heat_by_branch": {"1": 10, "2": 10, "3": 15, "4": 18, "5": 20, "6": 19, "7 to 18": 7}, "modes_that_carry_the_most_heat": [{"branch": 4, "at": "q = (1/15, 0, 0)", "equivalent_wavevectors": 6, "frequency_cm-1": 38, "speed_km_per_s": 5.2, "lifetime_ps": 23, "percent_of_heat": 2.7}, {"branch": 4, "at": "q = (0, 1/15, 1/3)", "equivalent_wavevectors": 6, "frequency_cm-1": 39, "speed_km_per_s": 4.9, "lifetime_ps": 22, "percent_of_heat": 2.0}, {"branch": 4, "at": "q = (1/15, 0, 1/3)", "equivalent_wavevectors": 6, "frequency_cm-1": 39, "speed_km_per_s": 5.1, "lifetime_ps": 20, "percent_of_heat": 2.0}, {"branch": 2, "at": "q = (1/15, 0, 0)", "equivalent_wavevectors": 6, "frequency_cm-1": 24, "speed_km_per_s": 3.3, "lifetime_ps": 28, "percent_of_heat": 1.4}, {"branch": 5, "at": "q = (1/15, 1/15, 1/3)", "equivalent_wavevectors": 12, "frequency_cm-1": 65, "speed_km_per_s": 4.9, "lifetime_ps": 10, "percent_of_heat": 1.3}, {"branch": 2, "at": "q = (1/15, 0, 1/3)", "equivalent_wavevectors": 6, "frequency_cm-1": 24, "speed_km_per_s": 3.2, "lifetime_ps": 29, "percent_of_heat": 1.2}, {"branch": 5, "at": "q = (1/15, 1/15, 2/3)", "equivalent_wavevectors": 12, "frequency_cm-1": 66, "speed_km_per_s": 4.8, "lifetime_ps": 9.9, "percent_of_heat": 1.1}, {"branch": 5, "at": "q = (0, 1/15, 1)", "equivalent_wavevectors": 6, "frequency_cm-1": 42, "speed_km_per_s": 4.7, "lifetime_ps": 19, "percent_of_heat": 1.0}], "heat_capacity_weighted_anharmonic_linewidth_percent_of_frequency": 4.1, "cubic_forces_at_classical_thermal_displacements_percent_of_harmonic": 22, "four_phonon_percent_of_heat_carrying_phonons_scattering": 7, "tunnelling_percent_of_conductivity": 3}, "structure": {"cell": {"a": 3.661, "c": 35.928}, "sites": [["Sn", "6c", 0, 0, 0.0829], ["S", "6c", 0, 0, 0.2097], ["S", "6c", 0, 0, 0.3755]], "relaxed_in": "r²SCAN+rVV10", "starting_structure": "a calculated one from the Open Quantum Materials Database"}, "ground_state": {"method": "r²SCAN+rVV10", "program": "dft", "energy_above_hull_meV_per_atom": 0, "magnetic_order": "none"}, "notes_on_the_results": {"notes": ["The conductivity would be 9% higher without four-phonon scattering, and 10% lower in the relaxation-time approximation.", "Our own correction for the longest sound waves, which phono3py's mesh samples poorly, gives 6% of the conductivity.", "The grains' walls are taken to scatter every phonon. The conductivity in grains includes 0.16 W/(m K) of tunnelling, which was calculated again with the walls' scattering added to the modes' widths. The values by axis within one grain include tunnelling.", "Tunnelling isn't calculated again for the mean values without four-phonon scattering and with one isotope of each element, but is held at 0.16 W/(m K).", "By the fitted force constants, the lowest optical mode at Γ is 25 cm⁻¹, moving the atoms mostly perpendicular to c, with 67% of its kinetic energy on Sn and 33% on S (17% on S1 and 15% on S2); and the lowest mode of the waves that double the cell, at q = (0, 0, 3/2), is 17 cm⁻¹, moving the atoms mostly perpendicular to c, with 66% of its kinetic energy on Sn and 34% on S (17% on S2 and 17% on S1). Under 40 cm⁻¹ the fit can be off by tens of cm⁻¹, and can hide a weak instability. A mode can be low because its atoms are heavy, so these shares needn't show which atom is held most loosely.", "At 600 K its phonons are strongly damped. Heat then also shifts their frequencies, which is left out, and can change the value by a third or more.", "A separate calculation of its harmonic spectrum, by frozen waves, found no imaginary mode at its own wavevectors."]}, "run_times": {"this_property": ["Drawing of randomly displaced supercells: 1 s on 4 vCPUs (AMD EPYC).", "r²SCAN+rVV10 single point, 98 runs: from 5 s (24 atoms, 18 k-points) to 13 s (30 atoms, 12 k-points) on 16 vCPUs (AMD EPYC), summing to 14 min.", "r²SCAN+rVV10 single point, 30 runs (18 atoms): from 12 s to 17 s (both of those: 18 k-points) on 4 vCPUs (AMD EPYC), summing to 7.4 min.", "r²SCAN DFPT permittivity and Born charges with their ground state (6 atoms, 121 k-points, further k-points of its own for the field's response): 33 s on 4 vCPUs (AMD EPYC).", "phono3py and FourPhonon, phonon Boltzmann transport with three-phonon scattering and randomly sampled four-phonon processes, after a fit of force constants to given forces (6 atoms, 2,025 three-phonon q-points): 2.2 min on 16 vCPUs (Intel Xeon).", "Together these used 4.8 vCPU-hours."]}}